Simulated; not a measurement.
{"formula": "Sr10Bi3Sb3", "space_group": "P-62m", "property": "Mössbauer parameters", "of": {"nucleus": "121Sb"}, "method": {"name": "r²SCAN+rVV10", "program": "dft", "known_error": "In our tests its isomer shifts missed 16 measured ones by 0.5 mm/s on average, and its quadrupole couplings missed 83 measured ones of various elements, three of them Sb's, by 10% in the median."}, "notes": ["The parameters are for atoms at rest. Velocities are for the γ ray of 37.13 keV. The coupling is eQVzz, for the ground level's tabulated quadrupole moment Q of −543 mb (Stone, IAEA, INDC(NDS)-0833, 2021).", "The hyperfine field rests on the calculated magnetic order, leaves out its orbital and dipolar parts, and isn't given as a value. At Sb in Pd₂MnSb it was 15% too large (Phys. Rev. C 13, OSTI 7362589).", "The isomer shift is against InSb, from the density at the nucleus by a straight line that is fitted to the measured shifts of 16 sites. In our tests that line put InSb itself at +0.47 mm/s, and not at zero. How well it ranks similar crystals hasn't been tested.", "Spin–orbit coupling is left out, which can move the gradients at and beside Bi and Sb. In our tests it moved some heavy elements' by next to nothing, and Bi's in Bi₂Se₃ by over half.", "The gradients are those of the magnetic state, whose order, uneven filling of the orbitals or slight distortion can give a site a gradient or an asymmetry that the structure's symmetry forbids.", "Where the asymmetry is near 1, the signs and Vzz's axis say little."], "caution": "The crystal's structure or ground state is in some doubt; see the notes after the results.", "structure": {"cell": {"a": 9.597, "c": 7.429}, "sites": [["Sr", "3f", 0.2523, 0, 0], ["Sr", "3g", 0.7472, 0, 0.5], ["Sr", "4h", "1/3", "2/3", 0.2526], ["Bi", "3f", 0.6096, 0, 0], ["Sb", "3g", 0.3898, 0, 0.5]], "relaxed_in": "r²SCAN+rVV10", "starting_structure": "a calculated one from the Alexandria database"}, "values": {"sites": {"Sb": {"isomer_shift_mm_per_s": 1.28, "quadrupole_coupling_mm_per_s": -2.07, "Vzz_1e21_V_per_m2": 4.72, "asymmetry": 0.92, "Vzz_axis": "along c", "contact_hyperfine_field_T": null}}}, "ground_state": {"method": "r²SCAN+rVV10", "program": "dft", "energy_above_hull_meV_per_atom": 2, "magnetic_order": "ferromagnetic", "kind_of_order_is_decided_in_this_method": false}, "notes_on_the_results": {"notes": ["At Sb the calculation gives a contact hyperfine field of +3.0 T, counted as positive along the crystal's net spin moment.", "By Löwdin's projections, Sb's valence shell holds 1.47 s and 4.00 p electrons, of which the p orbital along the axis of Vzz holds 1.31 electrons, and the two across it 1.34 each on average. These counts move charge from anions to cations, so they compare only between sites with like neighbours, and to about 0.03 electron. In our tests an imbalance of under 0.2 electron followed the gradient poorly. In a few test crystals an s electron was worth about −19 mm/s of shift, and a p electron +1.", "The remaining notes are on the crystal's structure and ground state.", "The magnetic order is undecided, since a rougher run with opposed spins, which are slight within the atomic spheres, ended near or below parallel spins and wasn't followed up. DFT often gives a metal weak moments that the real one lacks, so this one's may not be real."]}, "run_times": {"this_property": ["r²SCAN+rVV10 single point with electric field gradients, 2 runs (16 atoms, spin-polarised): 89 s (189 k-points) and 2.9 min (441 k-points) on 16 vCPUs (AMD EPYC).", "r²SCAN+rVV10 single point (16 atoms, 189 k-points, spin-polarised): 2.0 min on 16 vCPUs (AMD EPYC).", "Together these used 1.7 vCPU-hours."]}}